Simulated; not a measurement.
{"formula": "Sc2GaAl3", "space_group": "Fmmm", "property": "Bader charges", "method": {"name": "r²SCAN, with Bader's analysis of the density", "program": "our DFT code", "known_error": "In our tests on over 100 crystals, our DFT code's and VASP's mean charges of an element differed by 0.01 e in the median, and by about 0.3 e at most, in perchlorates, where our DFT code's match a calculation with all the electrons."}, "notes": ["Sites are numbered by element in the order of the structure's list, and are given only where an element's atoms differ by 0.05 e or more.", "A Bader charge is not an oxidation state: in a salt it's usually smaller, and in an alloy it also counts how the atoms share the space.", "Our own script averages the atoms' charges, and gives any maximum of the density on a bond between two like atoms of a non-metal or metalloid to those atoms.", "Electrons between the atoms, as in an electride, count as an atom's unless the density has a maximum there."], "structure": {"cell": {"a": 6.396, "b": 8.822, "c": 15.279}, "sites": [["Sc", "8f", 0.25, 0.25, 0.25], ["Sc", "8g", 0.2489, 0, 0], ["Ga", "8i", 0, 0, 0.167], ["Al", "8i", 0, 0, 0.3324], ["Al", "16m", 0, 0.2484, 0.084]], "relaxed_in": "r²SCAN", "starting_structure": "a calculated one from the Alexandria database"}, "values": {"mean_charges_e": {"Sc": 1.35, "Ga": -1.9, "Al": -0.27}, "charges_of_unlike_sites_e": {"Al1": -0.22, "Al2": -0.29}, "mean_basin_volumes_Å3": {"Sc": 12.2, "Ga": 26.5, "Al": 19.0}}, "ground_state": {"method": "r²SCAN", "program": "our DFT code", "energy_above_hull_meV_per_atom": 33, "magnetic_order": "none"}, "run_times": {"this_property": ["Our DFT code, r²SCAN single point with Bader charges (12 atoms, 504 k-points): 10 s on 16 vCPUs (AMD EPYC)."]}}